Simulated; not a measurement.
{"formula": "Ca2GeO4", "space_group": "I4/mmm", "property": "point defect", "of": {"defect": "Ge on Ca's site"}, "method": {"name": "HSE06 supercell at one k-point, with the atoms held where r²SCAN left them after a search in PBEsol, and corrected for its size", "program": "VASP 6.6.1, with our DFT code for the band gap and the permittivities, and pydefect 0.10.1 for the correction"}, "notes": ["Charges from +2 to 0 were calculated, in a supercell of 63 atoms whose images lie 9.8 Å apart. There, at one mean-value k-point, away from Γ, VASP relaxed eleven defect structures with PBEsol, and then, with r²SCAN, the best at each charge that the defect held. A relaxation stops, often at its first step in the second functional, once it is predicted to gain under 4 meV more in the first or 8 meV in the second, and that gain is counted. One that runs out of steps may have up to 50 meV left. The size correction (after Kumagai and Oba) uses a static permittivity of 12 to 25 by axis.", "Only the nearest neighbours are listed, so longer bonds may be left out.", "The remaining notes are on the crystal's structure and ground state.", "A real form can lie above another if it is made at high pressure or temperature. DFT can also misrank two forms, as r²SCAN puts rutile above anatase, and hcp Co above bcc.", "The gap in r²SCAN is typically 20 to 30% too narrow, by our tests."], "caution": "Some of these results are doubtful; see the notes after them.", "structure": {"cell": {"a": 3.73, "c": 11.706}, "sites": [["Ca", "4e", 0, 0, 0.3543], ["Ge", "2a", 0, 0, 0], ["O", "4c", 0, 0.5, 0], ["O", "4e", 0, 0, 0.1614]], "relaxed_in": "r²SCAN", "starting_structure": "a calculated one from the Materials Project"}, "values": {"host_band_gap_eV": 5.08, "stable_charges": null, "transition_levels": [{"charges": "+2/0", "above_valence_band_eV": null, "below_conduction_band_eV": null}]}, "ground_state": {"method": "r²SCAN", "program": "our DFT code", "energy_above_hull_meV_per_atom": 99, "magnetic_order": "none"}, "notes_on_the_results": {"notes": ["VASP then ran HSE06 on three of the defect's structures and on the perfect cell, with the atoms held. Those are the states that were stable in r²SCAN or might become so, and the hybrid hasn't tested any other charge. The valence-band top is the perfect cell's highest level, moved by r²SCAN's step from its k-point to the true top, and the gap of 5.1 eV is HSE06's by our DFT code.", "The study in r²SCAN has these doubts. A separate search, for the crystal's doping limits, found this defect lower, with a formation energy at the valence-band top of −2.59 eV at a charge of +2. So which charges are stable isn't settled, nor is any level or energy that this undercuts. The hybrid ran only on its structures, so a level beside a charge of +2 and 0 isn't settled here either.", "As the Fermi level rises through the gap, the defect's charge seems to go from +2 to 0. (+2/0) isn't settled, and came out 2.32 eV above the valence-band top and 2.77 eV below the conduction-band bottom. It takes more than one electron at once (negative U), and there the charge +1 lies 0.62 eV higher. No negative state was found to be stable in the gap.", "Counting from the valence-band top, the study from r²SCAN's energies, in the same gap, has (+2/0) at 2.22 eV. Not all of that study's levels are settled.", "At a charge of +2, it has 5 O at 1.81 to 1.95 Å, where Ca had 9 O at 2.26 to 2.64 Å (of which 4 O are now 3.12 Å away), and lies 0.3 Å off the site, and 4 O atoms have moved 0.7 Å towards the defect's site. At a charge of 0, it has 3 O at 1.92 to 2.10 Å, where Ca had 9 O at 2.26 to 2.64 Å (of which 6 O are now 2.79 to 3.13 Å away), and lies 0.4 Å off the site.", "No run was made at a negative charge, since the search stops where PBEsol shows no level of the defect's own for more electrons, so such a state isn't ruled out.", "HSE06 often makes so wide a gap too narrow, by a few tenths of an eV or, in the widest, by over 2 eV, so levels may lie further from one edge or both than is given, and one just inside the true gap may be missed.", "The remaining notes are on the crystal's structure and ground state.", "The crystal lies 99 meV per atom above another structure of this formula, a measured one (COD 2104154) in space group Pnma."], "on_the_method": {"known_error": "This sort of defect wasn't checked systematically, but donors' levels deeper than 0.1 eV were 0.3 eV from measured ones on average, and anion vacancies' 0.5 eV."}}, "run_times": {"this_property": ["Our DFT code, r²SCAN single point (7 atoms, 100 k-points): 5 s on 4 vCPUs (AMD EPYC).", "Our DFT code, HSE06 single point with band energies (7 atoms, 75 k-points, bands at 3 k-points): 16 s on 16 vCPUs (AMD EPYC).", "Our DFT code, r²SCAN single point with band energies (7 atoms, 243 k-points, bands at 4 k-points): 4 s on 4 vCPUs (AMD EPYC).", "Our DFT code, r²SCAN DFPT Γ-point phonons, permittivity and Born charges with their ground state (7 atoms, 100 k-points, further k-points of its own for the field's response): 20 s on 4 vCPUs (AMD EPYC).", "pydefect, finite-size charge corrections, 10 runs: 2 to 3 s each on 4 vCPUs (AMD EPYC), summing to 28 s.", "Its runs, timed or not, include those on the perfect crystal, and the semilocal search for the defect's structures."]}}